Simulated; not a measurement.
{"series": "recombinative desorption, as the crystal changes (reaction: H* + H* → H₂(g); face: (001)-2×1; cover of the other sites: H; site: neighbouring atoms of two dimers in one row; a guest atom: with one C atom as the first atom's partner in its dimer)", "what_changes": "the crystal", "about": "These values are gathered from the members' own records, and the series may have further members that aren't given here. A pair of members is compared in the methods that have both. The methods disagree on it if two put it in opposite orders, each by more than any stated margin, and it's otherwise too close to tell if one is within that margin. Signs are counted likewise. A percentage is null where the mean size is within the margin. Agreement between methods doesn't show that they're right.", "quantities": [{"quantity": "the barrier from the lowest earlier minimum on the surface to the saddle, in eV", "methods_and_checks": [{"for": ["Ge, at neighbouring atoms of two dimers in one row (Ge–H and Ge–H)"], "about": "Plane-wave PAW DFT on slabs in the DFT code, with no zero-point terms. A learned potential proposed the structures, r²SCAN+rVV10 converged them, and any other method is a single point on those. This sort of step missed our check against measurements. Against 6 measured barriers to the desorption of H₂ from Si, Ge and diamond, and of HCl and HBr from Ge, with zero-point terms added and the lowest of our mechanisms for each, r²SCAN+rVV10 was off by 0.33 eV on average (15% of their mean size), and too high in 4. On the same structures the error was 0.34 eV (15%) in HSE06-D3(BJ), 0.43 eV (19%) in rev-vdW-DF2, 0.49 eV (21%) in RPBE. Of 8 differences over 0.3 eV between those cases, r²SCAN+rVV10 had the right sign in 8, and was off by 0.63 eV (39%) on average. Most of the references rest on desorption peaks with an assumed prefactor, and are uncertain by about 15%. The largest misses, on diamond, are each for one mechanism. RPBE has no dispersion term, so can put a state that dispersion binds, as it does a large adsorbed molecule, far too high. The methods' agreement is therefore also counted without it. A value “on a cluster” is a hybrid's on the slab, corrected to the named method on a cluster that is cut from it, and so isn't independent of that hybrid's."}, {"for": ["Si, at neighbouring atoms of two dimers in one row (Si–H and Si–H)"], "about": "Plane-wave PAW DFT on slabs in the DFT code, with no zero-point terms. A learned potential proposed the structures, r²SCAN+rVV10 converged them, and any other method is a single point on those. This sort of step missed our check against measurements. Against 6 measured barriers to the desorption of H₂ from Si, Ge and diamond, and of HCl and HBr from Ge, with zero-point terms added and the lowest of our mechanisms for each, r²SCAN+rVV10 was off by 0.33 eV on average (15% of their mean size), and too high in 4. On the same structures the error was 0.34 eV (15%) in HSE06-D3(BJ), 0.43 eV (19%) in rev-vdW-DF2, 0.49 eV (21%) in RPBE. Of 8 differences over 0.3 eV between those cases, r²SCAN+rVV10 had the right sign in 8, and was off by 0.63 eV (39%) on average. Most of the references rest on desorption peaks with an assumed prefactor, and are uncertain by about 15%. The largest misses, on diamond, are each for one mechanism. RPBE has no dispersion term, so can put a state that dispersion binds, as it does a large adsorbed molecule, far too high. The methods' agreement is therefore also counted without it."}], "members": [{"member": "Ge, at neighbouring atoms of two dimers in one row (Ge–H and Ge–H)", "r²SCAN+rVV10": 1.67, "HSE06-D3(BJ)": 1.77, "rev-vdW-DF2": 1.36, "RPBE": 1.42, "ωB97M-V on a cluster": 2.25}, {"member": "Si, at neighbouring atoms of two dimers in one row (Si–H and Si–H)", "r²SCAN+rVV10": 2.4, "HSE06-D3(BJ)": 2.4, "rev-vdW-DF2": 2.14, "RPBE": 2.18}], "agreement": {"margin": 0.03, "all methods but RPBE and ωB97M-V on a cluster": {"on_each_member's_sign": {"agree": 2, "disagree": 0}, "on_each_pair's_order": {"agree": 1, "disagree": 0}}, "all methods": {"on_each_member's_sign": {"agree": 2, "disagree": 0}, "on_each_pair's_order": {"agree": 1, "disagree": 0}}, "HSE06-D3(BJ) against r²SCAN+rVV10": {"on_each_member's_sign": {"agree": 2, "disagree": 0}, "on_each_pair's_order": {"agree": 1, "disagree": 0}, "mean_difference": 0.05, "mean_absolute_difference_as_percent_of_the_mean_size": 2.5, "mean_absolute_difference_in_changes_between_members_as_percent_of_their_mean_size": 13.7}, "rev-vdW-DF2 against r²SCAN+rVV10": {"on_each_member's_sign": {"agree": 2, "disagree": 0}, "on_each_pair's_order": {"agree": 1, "disagree": 0}, "mean_difference": -0.285, "mean_absolute_difference_as_percent_of_the_mean_size": 14.0, "mean_absolute_difference_in_changes_between_members_as_percent_of_their_mean_size": 6.8}, "RPBE against r²SCAN+rVV10": {"on_each_member's_sign": {"agree": 2, "disagree": 0}, "on_each_pair's_order": {"agree": 1, "disagree": 0}, "mean_difference": -0.235, "mean_absolute_difference_as_percent_of_the_mean_size": 11.5, "mean_absolute_difference_in_changes_between_members_as_percent_of_their_mean_size": 4.1}}}, {"quantity": "the largest rise on the whole way from the reactants to the products, any desorption included, in eV", "methods_and_checks": [{"for": ["Ge, at neighbouring atoms of two dimers in one row (Ge–H and Ge–H)"], "about": "Plane-wave PAW DFT on slabs in the DFT code, with no zero-point terms. A learned potential proposed the structures, r²SCAN+rVV10 converged them, and any other method is a single point on those. This sort of step missed our check against measurements. Against 6 measured barriers to the desorption of H₂ from Si, Ge and diamond, and of HCl and HBr from Ge, with zero-point terms added and the lowest of our mechanisms for each, r²SCAN+rVV10 was off by 0.33 eV on average (15% of their mean size), and too high in 4. On the same structures the error was 0.34 eV (15%) in HSE06-D3(BJ), 0.43 eV (19%) in rev-vdW-DF2, 0.49 eV (21%) in RPBE. Of 8 differences over 0.3 eV between those cases, r²SCAN+rVV10 had the right sign in 8, and was off by 0.63 eV (39%) on average. Most of the references rest on desorption peaks with an assumed prefactor, and are uncertain by about 15%. The largest misses, on diamond, are each for one mechanism. RPBE has no dispersion term, so can put a state that dispersion binds, as it does a large adsorbed molecule, far too high. The methods' agreement is therefore also counted without it. A value “on a cluster” is a hybrid's on the slab, corrected to the named method on a cluster that is cut from it, and so isn't independent of that hybrid's."}, {"for": ["Si, at neighbouring atoms of two dimers in one row (Si–H and Si–H)"], "about": "Plane-wave PAW DFT on slabs in the DFT code, with no zero-point terms. A learned potential proposed the structures, r²SCAN+rVV10 converged them, and any other method is a single point on those. This sort of step missed our check against measurements. Against 6 measured barriers to the desorption of H₂ from Si, Ge and diamond, and of HCl and HBr from Ge, with zero-point terms added and the lowest of our mechanisms for each, r²SCAN+rVV10 was off by 0.33 eV on average (15% of their mean size), and too high in 4. On the same structures the error was 0.34 eV (15%) in HSE06-D3(BJ), 0.43 eV (19%) in rev-vdW-DF2, 0.49 eV (21%) in RPBE. Of 8 differences over 0.3 eV between those cases, r²SCAN+rVV10 had the right sign in 8, and was off by 0.63 eV (39%) on average. Most of the references rest on desorption peaks with an assumed prefactor, and are uncertain by about 15%. The largest misses, on diamond, are each for one mechanism. RPBE has no dispersion term, so can put a state that dispersion binds, as it does a large adsorbed molecule, far too high. The methods' agreement is therefore also counted without it."}], "members": [{"member": "Ge, at neighbouring atoms of two dimers in one row (Ge–H and Ge–H)", "r²SCAN+rVV10": 1.67, "HSE06-D3(BJ)": 1.77, "rev-vdW-DF2": 1.36, "RPBE": 1.42, "ωB97M-V on a cluster": 2.25}, {"member": "Si, at neighbouring atoms of two dimers in one row (Si–H and Si–H)", "r²SCAN+rVV10": 2.4, "HSE06-D3(BJ)": 2.43, "rev-vdW-DF2": 2.31, "RPBE": 2.18}], "agreement": {"margin": 0.03, "all methods but RPBE and ωB97M-V on a cluster": {"on_each_member's_sign": {"agree": 2, "disagree": 0}, "on_each_pair's_order": {"agree": 1, "disagree": 0}}, "all methods": {"on_each_member's_sign": {"agree": 2, "disagree": 0}, "on_each_pair's_order": {"agree": 1, "disagree": 0}}, "HSE06-D3(BJ) against r²SCAN+rVV10": {"on_each_member's_sign": {"agree": 2, "disagree": 0}, "on_each_pair's_order": {"agree": 1, "disagree": 0}, "mean_difference": 0.065, "mean_absolute_difference_as_percent_of_the_mean_size": 3.2, "mean_absolute_difference_in_changes_between_members_as_percent_of_their_mean_size": 9.6}, "rev-vdW-DF2 against r²SCAN+rVV10": {"on_each_member's_sign": {"agree": 2, "disagree": 0}, "on_each_pair's_order": {"agree": 1, "disagree": 0}, "mean_difference": -0.2, "mean_absolute_difference_as_percent_of_the_mean_size": 9.8, "mean_absolute_difference_in_changes_between_members_as_percent_of_their_mean_size": 30.1}, "RPBE against r²SCAN+rVV10": {"on_each_member's_sign": {"agree": 2, "disagree": 0}, "on_each_pair's_order": {"agree": 1, "disagree": 0}, "mean_difference": -0.235, "mean_absolute_difference_as_percent_of_the_mean_size": 11.5, "mean_absolute_difference_in_changes_between_members_as_percent_of_their_mean_size": 4.1}}}, {"quantity": "the reaction energy, in eV", "methods_and_checks": [{"for": ["Ge, at neighbouring atoms of two dimers in one row (Ge–H and Ge–H)"], "about": "Plane-wave PAW DFT on slabs in the DFT code, with no zero-point terms. A learned potential proposed the structures, r²SCAN+rVV10 converged them, and any other method is a single point on those. This sort of step missed our check against measurements. Against 6 measured barriers to the desorption of H₂ from Si, Ge and diamond, and of HCl and HBr from Ge, with zero-point terms added and the lowest of our mechanisms for each, r²SCAN+rVV10 was off by 0.33 eV on average (15% of their mean size), and too high in 4. On the same structures the error was 0.34 eV (15%) in HSE06-D3(BJ), 0.43 eV (19%) in rev-vdW-DF2, 0.49 eV (21%) in RPBE. Of 8 differences over 0.3 eV between those cases, r²SCAN+rVV10 had the right sign in 8, and was off by 0.63 eV (39%) on average. Most of the references rest on desorption peaks with an assumed prefactor, and are uncertain by about 15%. The largest misses, on diamond, are each for one mechanism. RPBE has no dispersion term, so can put a state that dispersion binds, as it does a large adsorbed molecule, far too high. The methods' agreement is therefore also counted without it. A value “on a cluster” is a hybrid's on the slab, corrected to the named method on a cluster that is cut from it, and so isn't independent of that hybrid's."}, {"for": ["Si, at neighbouring atoms of two dimers in one row (Si–H and Si–H)"], "about": "Plane-wave PAW DFT on slabs in the DFT code, with no zero-point terms. A learned potential proposed the structures, r²SCAN+rVV10 converged them, and any other method is a single point on those. This sort of step missed our check against measurements. Against 6 measured barriers to the desorption of H₂ from Si, Ge and diamond, and of HCl and HBr from Ge, with zero-point terms added and the lowest of our mechanisms for each, r²SCAN+rVV10 was off by 0.33 eV on average (15% of their mean size), and too high in 4. On the same structures the error was 0.34 eV (15%) in HSE06-D3(BJ), 0.43 eV (19%) in rev-vdW-DF2, 0.49 eV (21%) in RPBE. Of 8 differences over 0.3 eV between those cases, r²SCAN+rVV10 had the right sign in 8, and was off by 0.63 eV (39%) on average. Most of the references rest on desorption peaks with an assumed prefactor, and are uncertain by about 15%. The largest misses, on diamond, are each for one mechanism. RPBE has no dispersion term, so can put a state that dispersion binds, as it does a large adsorbed molecule, far too high. The methods' agreement is therefore also counted without it."}], "members": [{"member": "Ge, at neighbouring atoms of two dimers in one row (Ge–H and Ge–H)", "r²SCAN+rVV10": 1.62, "HSE06-D3(BJ)": 1.67, "rev-vdW-DF2": 1.14, "RPBE": 1.02, "ωB97M-V on a cluster": 1.78}, {"member": "Si, at neighbouring atoms of two dimers in one row (Si–H and Si–H)", "r²SCAN+rVV10": 2.39, "HSE06-D3(BJ)": 2.43, "rev-vdW-DF2": 2.31, "RPBE": 2.15}], "agreement": {"margin": 0.03, "all methods but RPBE and ωB97M-V on a cluster": {"on_each_member's_sign": {"agree": 2, "disagree": 0}, "on_each_pair's_order": {"agree": 1, "disagree": 0}}, "all methods": {"on_each_member's_sign": {"agree": 2, "disagree": 0}, "on_each_pair's_order": {"agree": 1, "disagree": 0}}, "HSE06-D3(BJ) against r²SCAN+rVV10": {"on_each_member's_sign": {"agree": 2, "disagree": 0}, "on_each_pair's_order": {"agree": 1, "disagree": 0}, "mean_difference": 0.045, "mean_absolute_difference_as_percent_of_the_mean_size": 2.2, "mean_absolute_difference_in_changes_between_members_as_percent_of_their_mean_size": 1.3}, "rev-vdW-DF2 against r²SCAN+rVV10": {"on_each_member's_sign": {"agree": 2, "disagree": 0}, "on_each_pair's_order": {"agree": 1, "disagree": 0}, "mean_difference": -0.28, "mean_absolute_difference_as_percent_of_the_mean_size": 14.0, "mean_absolute_difference_in_changes_between_members_as_percent_of_their_mean_size": 51.9}, "RPBE against r²SCAN+rVV10": {"on_each_member's_sign": {"agree": 2, "disagree": 0}, "on_each_pair's_order": {"agree": 1, "disagree": 0}, "mean_difference": -0.42, "mean_absolute_difference_as_percent_of_the_mean_size": 20.9, "mean_absolute_difference_in_changes_between_members_as_percent_of_their_mean_size": 46.8}}}]}